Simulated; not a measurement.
{"formula": "Gd2Zn(SO4)2(TeO3)2", "space_group": "P-1", "property": "effective masses", "method": {"name": "r²SCAN without spin–orbit coupling or phonons, as the bare bands' conductivity masses, averaged over each edge's carriers at 300 K", "program": "The DFT code and BoltzTraP2 26.3.1", "known_error": "We have no test on magnets or on bands as narrow as its electrons' and holes', whose masses depend strongly on the functional, and whose real carriers often hop as small polarons."}, "notes": ["A carrier's mass is the harmonic mean over directions.", "The distance to the next band is the least at one k-point, among the states within 0.1 eV of the edge.", "A density-of-states mass is that of one band with both spins which would hold as many carriers.", "Spin–orbit coupling on its heavy atoms can change the masses markedly.", "The moments are held in their order, which a real crystal may have lost at 300 K. Another order, even of nearly the same energy, can halve or double a heavy mass.", "Values are capped at 50 mₑ. A heavier mass is only rough, and the interpolation's noise can make it far too light.", "Coordinates of k are in the reciprocal axes of the conventional cell.", "The remaining notes are on the crystal's structure and ground state.", "The gap in r²SCAN is typically 20 to 30% too narrow, by our tests.", "With spin–orbit coupling a gap in r²SCAN is usually too narrow, so it needn't be nearer the real one than the gap without.", "r²SCAN can choose the wrong magnetic order, or give one to a crystal that really has none."], "caution": "Some of these results are doubtful; see the notes after them.", "structure": {"cell": {"a": 5.286, "b": 7.879, "c": 8.147, "alpha": 64.13, "beta": 73.21, "gamma": 85.59}, "sites": [["Gd", "2i", 0.0813, 0.2516, 0.5167], ["Zn", "1a", 0, 0, 0], ["Te", "2i", 0.4837, 0.7293, 0.1587], ["S", "2i", 0.2363, 0.7526, 0.7522], ["O", "2i", 0.1057, 0.5912, 0.7567], ["O", "2i", 0.1281, 0.7721, 0.9303], ["O", "2i", 0.1798, 0.9218, 0.589], ["O", "2i", 0.2503, 0.924, 0.1638], ["O", "2i", 0.253, 0.5627, 0.3921], ["O", "2i", 0.2801, 0.1923, 0.7512], ["O", "2i", 0.4764, 0.2688, 0.281]], "relaxed_in": "r²SCAN", "starting_structure": "a calculated one from the Materials Project"}, "values": {"electron_mass_mₑ": "over 50", "electron_masses_by_direction_mₑ": {"at 6° from [11−1]": "over 50", "at 21° from [1−11]": "over 50", "at 11° from [1−1−1]": "over 50"}, "electron_density_of_states_mass_mₑ": 23, "effective_density_of_conduction_states_at_300_K_per_cm3": 2.8e+21, "conduction_bottom_at": "zone-boundary point k = (0.5, 0, 0.5)", "distance_to_the_next_conduction_band_of_its_spin_eV": 0.0, "distance_to_the_conduction_bottom_of_the_other_spin_eV": 0.19, "hole_mass_mₑ": 5.3, "hole_masses_by_direction_mₑ": {"at 3° from a": 1.9, "at 15° from c": 35, "at 2° from the normal to the ac plane": 49}, "hole_density_of_states_mass_mₑ": 5.7, "effective_density_of_valence_states_at_300_K_per_cm3": 3.4e+20, "valence_top_at": "zone-boundary point k = (0, 0, 0.5)", "distance_to_the_next_valence_band_of_its_spin_eV": 0.33, "distance_to_the_valence_top_of_the_other_spin_eV": 0.02}, "ground_state": {"method": "r²SCAN", "program": "dft", "energy_above_hull_meV_per_atom": 0, "magnetic_order": "ferromagnetic", "kind_of_order_is_decided_in_this_method": false}, "notes_on_the_results": {"notes": ["Electrons, whose edge lies at the zone-boundary point k = (0.5, 0, 0.5): 70 mₑ at 6° from [11−1], 130 at 21° from [1−11] and 210 at 11° from [1−1−1], with a harmonic mean of 110. Their density-of-states mass, that of one band with both spins which would hold as many carriers as all their valleys do, is 23.0 mₑ. At the edge's own wavevector, the next band of its spin lies 0.04 eV higher. Among the states within 0.1 eV of the edge, that vertical distance falls to zero. The other spin's edge lies about 0.19 eV higher.", "HSE06 puts the conduction bottom at zone-boundary point k = (0.5, −0.5, 0), so the electrons' masses may differ from these.", "The conduction bottom is probably gadolinium's empty 4f level, as it chiefly was in 161 of the 162 similar crystals with such heavy electrons whose edges we analysed. The electrons' masses then depend strongly on where that level falls, and in one repeat a second code's was nearly three times as heavy.", "The remaining notes are on the crystal's structure and ground state.", "The magnetic order is undecided, since the lowest states are too close to rank with confidence."]}, "run_times": {"this_property": ["r²SCAN single point with band energies, 5 runs (21 atoms, 140 k-points, spin-polarised): from 45 s (bands at 101 k-points) to 75 s (bands at 320 k-points) on 16 vCPUs (AMD EPYC), summing to 5.2 min.", "BoltzTraP2, band interpolation and Boltzmann transport (21 atoms, 24 bands, 498 irreducible k-points): 18 s on 4 vCPUs (AMD EPYC).", "Together these used 84 vCPU-minutes."]}}